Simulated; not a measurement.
{"formula": "Cu6MgO8", "space_group": "Fm-3m", "property": "surface energy and work function", "of": {"face": "(3 3 1)", "terminations": ["Cu2O2 (out of Cu3MgO2), with Cu (out of 3 Cu) at 1.04 Å and 2 O at 1.78 Å beneath it as cut", "O, with 2 Cu (out of 3 Cu) at 0.44 Å, O at 0.87 Å, 2 O at 1.18 Å, CuMg (out of Cu3MgO2) at 1.48 Å and 2 O at 1.77 Å beneath it as cut"]}, "method": {"name": "r²SCAN on a slab", "program": "dft"}, "notes": ["The cut isn't flat, but goes round some atoms.", "The cut breaks 10.3 Cu–O (1.87 Å) and 3.4 Mg–O (2.21 Å) bonds per nm², for the two new faces together.", "The slab's two sides differ, so its energy and stress are their means, and any pair of numbers is in the order of the terminations.", "The slab is bare and stoichiometric. A learned potential (PET-OMat) chose its cut and starting positions, from which r²SCAN relaxed it, with its middle held.", "The remaining notes are on the crystal's structure and ground state.", "Without a U, r²SCAN can turn an insulating oxide or halide with moments into a metal.", "r²SCAN can give a metal moments that are too large, or that the real one lacks, and can choose the wrong order."], "caution": "Some of these results are doubtful; see the notes after them.", "structure": {"cell": {"a": 9}, "sites": [["Cu", "24d", 0, 0.25, 0.25], ["Mg", "4a", 0, 0, 0], ["O", "32f", 0.1411, 0.1411, 0.1411]], "relaxed_in": "r²SCAN", "starting_structure": "a calculated one, made by putting other elements into a structure from the Materials Project or the Crystallography Open Database and relaxing it with the learned potential PET-OMat", "slab": {"atoms": 75, "thickness_A": 10.4, "surface_cell": {"a": 6.33, "b": 14.22, "gamma": 77.1}}}, "values": {"mean_surface_energy_J_per_m2": null, "work_function_eV": null}, "ground_state": {"method": "r²SCAN", "program": "dft", "energy_above_hull_meV_per_atom": 16, "magnetic_order": "ferrimagnetic", "kind_of_order_is_decided_in_this_method": false}, "notes_on_the_results": {"notes": ["The slab, or the cell that it's set against, may not have kept the crystal's state of spins and orbitals. So its figures are unreliable, and none is given as a value.", "The remaining notes are on the crystal's structure and ground state.", "The magnetic order is undecided, since the lowest states are too close to rank with confidence.", "In its magnetic order, a distortion strains the crystal by up to 0.7% and shifts atoms by up to 0.03 Å, which is averaged out in the structure that is given."], "on_the_method": {"known_error": "None applies, since it gives no value."}}, "run_times": {"this_property": ["The learned potential PET-OMat, first guess at the structure, which DFT may not use (15 atoms): 10 s on 4 vCPUs (AMD EPYC).", "The learned potential PET-OMat, screening and relaxations of candidate slabs, 3 runs (at most 96 atoms): from 66 s (1 face) to 2.9 min (8 faces) on 16 vCPUs, summing to 5.2 min.", "r²SCAN relaxation in a fixed cell (30 atoms, 36 k-points, spin-polarised, cell with vacuum, 5 steps): 6 s on one H100 GPU.", "r²SCAN relaxation in a fixed cell, 3 runs (spin-polarised, cell with vacuum): from 3.6 min (60 atoms, 30 k-points, 6 steps) to 17 min (75 atoms, 18 k-points, 10 steps) on 16 vCPUs (AMD EPYC), summing to 28 min.", "r²SCAN single point, 4 runs (spin-polarised): from 3.4 min (15 atoms, 1,053 k-points) to 4.7 min (15 atoms, 1,152 k-points) on 4 vCPUs, summing to 16 min.", "r²SCAN single point, 3 runs (spin-polarised, cell with vacuum): from 3.3 min (60 atoms, 63 k-points) to 7.7 min (75 atoms, 36 k-points) on 16 vCPUs (AMD EPYC), summing to 18 min.", "Together these used 15 vCPU-hours and 6 s of an H100.", "These runs were for 4 cuts of its faces together."]}}